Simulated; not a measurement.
{"formula": "Ba4Pd3Ga", "space_group": "Pmm2", "property": "electric field gradients and quadrupole couplings", "method": {"name": "r²SCAN", "program": "our DFT code", "known_error": "In our tests on 74 crystals, 83 quadrupole couplings of various elements lay typically 10% from the measured ones, and within 25% four times in five, though small ones can be far off."}, "notes": ["The gradients are for atoms at rest. Vzz is the tensor's principal value of largest size. A coupling is the size of eQVzz/h, for the isotope's tabulated quadrupole moment Q (Stone, IAEA, INDC(NDS)-0833, 2021). A site's number counts its element's sites in the structure's order."], "caution": "Some of these results are doubtful; see the notes after them.", "structure": {"cell": {"a": 4.543, "b": 4.688, "c": 12.135}, "sites": [["Ba", "1a", 0, 0, 0], ["Ba", "1b", 0, 0.5, 0.2956], ["Ba", "1c", 0.5, 0, 0.5148], ["Ba", "1d", 0.5, 0.5, 0.7747], ["Pd", "1a", 0, 0, 0.7129], ["Pd", "1b", 0, 0.5, 0.5737], ["Pd", "1c", 0.5, 0, 0.1882], ["Ga", "1d", 0.5, 0.5, 0.0966]], "relaxed_in": "r²SCAN", "starting_structure": "a calculated one from the Alexandria database"}, "values": {"sites": {"Ba1": {"Vzz_1e21_V_per_m2": -0.7, "asymmetry": 0.07, "isotope": "137Ba", "quadrupole_coupling_size_MHz": 4.0, "highest_NQR_line_MHz": 2.0}, "Ba2": {"Vzz_1e21_V_per_m2": 6.36, "asymmetry": 0.3, "isotope": "137Ba", "quadrupole_coupling_size_MHz": 36.3, "highest_NQR_line_MHz": 18.4}, "Ba3": {"Vzz_1e21_V_per_m2": -7.87, "asymmetry": 0.94, "isotope": "137Ba", "quadrupole_coupling_size_MHz": 44.9, "highest_NQR_line_MHz": 25.5}, "Ba4": {"Vzz_1e21_V_per_m2": -6.34, "asymmetry": 0.55, "isotope": "137Ba", "quadrupole_coupling_size_MHz": 36.2, "highest_NQR_line_MHz": 19.0}, "Pd1": {"Vzz_1e21_V_per_m2": 7.47, "asymmetry": 0.51, "isotope": "105Pd", "quadrupole_coupling_size_MHz": 119, "highest_NQR_line_MHz": 34.2}, "Pd2": {"Vzz_1e21_V_per_m2": 7.16, "asymmetry": 0.46, "isotope": "105Pd", "quadrupole_coupling_size_MHz": 114, "highest_NQR_line_MHz": 33.0}, "Pd3": {"Vzz_1e21_V_per_m2": -11.7, "asymmetry": 0.28, "isotope": "105Pd", "quadrupole_coupling_size_MHz": 186, "highest_NQR_line_MHz": 55.0}, "Ga": {"Vzz_1e21_V_per_m2": 6.97, "asymmetry": 0.23, "Vzz_axis": "along a", "isotope": "69Ga", "quadrupole_coupling_size_MHz": 28.8, "highest_NQR_line_MHz": 14.5}}}, "ground_state": {"method": "r²SCAN", "program": "our DFT code", "energy_above_hull_meV_per_atom": 44, "magnetic_order": "none"}, "notes_on_the_results": {"notes": ["By Löwdin's projections, Ga's p orbital along the axis of Vzz holds 0.64 electrons, and the two across it 0.80 each on average. These counts move charge from anions to cations, so they compare only between sites with like neighbours, and to about 0.03 electron. In our tests an imbalance of under 0.2 electron followed the gradient poorly.", "The gradient at Pd1, Pd2 and Pd3 is what is left of large parts that cancel. In our repeats of gradients over 0.3 × 10²¹ V/m² that passed our other checks, our DFT code's and VASP's sizes differed by over a quarter at 3 of 36 sites of Pd and 12 of 55 of Pt.", "At Ba1, Ba2, Ba3, Ba4, Pd1, Pd2 and Pd3, a coarser mesh of k-points may change the gradient by up to a quarter, or by 0.04 × 10²¹ V/m² where it is small.", "Where the asymmetry is near 1, Vzz's sign and axis say little."]}, "run_times": {"this_property": ["Our DFT code, r²SCAN single point with electric field gradients, 2 runs (8 atoms): 19 s (720 k-points) and 41 s (1,560 k-points) on 16 vCPUs (AMD EPYC).", "Our DFT code, r²SCAN single point (8 atoms, 336 k-points): 50 s on 4 vCPUs (AMD EPYC).", "Together these used 19 vCPU-minutes."]}}